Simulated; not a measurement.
{"material": "ZnO with Be on 8.33% of the cation sites, stress-free", "series": ["ZnO with 4 X on cation sites, in a cell of 48 formula units, stress-free: the element X changes", "ZnO with n Be on cation sites, in a cell of 48 formula units, stress-free: the number n changes"], "method": "Plane-wave PAW DFT in our DFT code, with static nuclei, in a neutral periodic cell of 48 formula units, Zn44Be4O48. Structures were searched with the learned potential PET-MAD, which also proposed the steps, and relaxed on r²SCAN+rVV10's forces at the k-point (¼, ¼, ¼). Values in r²SCAN, PBEsol and LDA are each relaxed again in that functional, on its own lattice, and HSE06's are single points on the r²SCAN+rVV10 structures. Energies, gaps and charges are taken on four k-points that include Γ, after a search for lower electronic states, which also tries spin in the main method, and in the others if the gap is narrow. A gap is between the last filled and the first empty level there, a defect's included. The smooth cutoff is centred at 570 eV, or 510 eV in HSE06. The cell's size and c/a are free, and it keeps its hexagonal or cubic shape. The cations are in one fixed quasi-random arrangement. Coordinations are Hoppe's effective ones, with their weighted bond lengths. The layered structure is the wurtzite's own cell, relaxed with each column's mean buckling held at zero, so it needn't be a minimum. Rock salt and zinc blende have a quasi-random arrangement of their own. Two cells' levels are lined up by the mean electrostatic potential at their O atoms. There is no vibrational, surface or interface energy.", "known_errors": ["The checks against measurements give mean differences, for r²SCAN+rVV10 unless another method is named. Our marks were set beforehand. A value's is in brackets, and changes between compositions or stresses have to be within 50% of their size, with 80% going the right way.", "The lattice constant a, against AlScN and GaScN films: 0.8% off on 13 values (mark 1%); the changes are 31% off; 9 of 9 go the right way. This met our marks.", "The ratio c/a, against AlScN, AlBN, GaScN and ZnMgO films: 0.9% off on 20 values (mark 1.5%); the changes are 33% off; 12 of 12 go the right way. This met our marks.", "The HSE06 gap, against AlScN, AlBN, AlYN and ZnMgO films: 12% off on 13 values (mark 10%); the changes are 39% off; 7 of 8 go the right way. This missed our marks.", "The dopant's share past which rock salt is lower than wurtzite, against where it first appears in films: 33% off on 4 values (mark 25%). This missed our marks. It's 49% against 35 to 40% in AlScN, 37% against 58% in ZnMgO, and 19% against 30% in AlCrN.", "Other dopants weren't checked, nor the effects of vacancies or strain.", "VASP's r²SCAN+rVV10 differs by 1% on 7 energies (of 339 meV per formula unit on average).", "In undoped crystals, on 33 energies (of 350 meV per formula unit on average), the differences from the RPA are 3% for r²SCAN+rVV10, 5% for r²SCAN, 9% for PBEsol, 6% for LDA and 4% for HSE06.", "A doped cell's stress-free phases are searched twice, the second time harder. So a lower form may remain.", "Another quasi-random arrangement of the dopants changed 36 energies between phases by 5% on average, and 27 meV per formula unit at most."], "energy_over_the_wurtzite_phase_meV_per_formula_unit": {"layered hexagonal (held flat)": {"r²SCAN+rVV10": 139.7, "r²SCAN": 146.6, "PBEsol": 148.8, "LDA": 155.4, "HSE06": 154.2, "methods_agree_on_the_sign": "yes"}, "rock salt": {"r²SCAN+rVV10": 221.4, "r²SCAN": 263.6, "PBEsol": 278.5, "LDA": 279.0, "HSE06": 307.2, "methods_agree_on_the_sign": "yes"}, "zinc blende": {"r²SCAN+rVV10": 15.5, "r²SCAN": 16.1, "PBEsol": 12.3, "LDA": 11.3, "HSE06": 21.1, "methods_agree_on_the_sign": "yes"}}, "lowest_of_these": {"r²SCAN+rVV10": "wurtzite", "r²SCAN": "wurtzite", "PBEsol": "wurtzite", "LDA": "wurtzite", "HSE06": "wurtzite"}, "changes": {"from": "ZnO, stress-free", "the layered hexagonal (held flat) phase's energy over the wurtzite phase's, in meV per formula unit": {"r²SCAN+rVV10": 32.1, "r²SCAN": 27.8, "PBEsol": 27.1, "LDA": 31.0, "HSE06": 23.0, "methods_agree_on_the_sign": "yes"}, "the rock salt phase's energy over the wurtzite phase's, in meV per formula unit": {"r²SCAN+rVV10": 69.7, "r²SCAN": 57.7, "PBEsol": 54.3, "LDA": 62.3, "HSE06": 43.8, "methods_agree_on_the_sign": "yes"}, "the zinc blende phase's energy over the wurtzite phase's, in meV per formula unit": {"r²SCAN+rVV10": -1.9, "r²SCAN": -1.9, "PBEsol": -1.7, "LDA": -1.9, "HSE06": -1.8, "methods_agree_on_the_sign": "too close to tell"}, "the wurtzite phase's gap, in eV": {"r²SCAN+rVV10": 0.26, "r²SCAN": 0.25, "PBEsol": 0.25, "LDA": 0.26, "HSE06": 0.24, "methods_agree_on_the_sign": "yes"}, "the wurtzite phase's last filled and first empty levels, in eV": {"HSE06": [-0.06, 0.19]}}, "phases": {"wurtzite": {"search": "PET-MAD relaxed 51 starts, of which 51 kept this phase, and r²SCAN+rVV10 refined 2.", "r²SCAN+rVV10": {"a_A": 3.178, "c_A": 5.122, "c_over_a": 1.612, "mean_u": 0.3796, "least_and_most_buckling_of_a_column_A": [0.58, 0.76], "volume_per_cation_site_A3": 22.4, "by_element": {"Zn": {"coordination": 4.0, "bond_A": 1.964, "bader_charge_e": 1.29}, "Be": {"coordination": 4.0, "bond_A": 1.689, "bader_charge_e": 1.76}, "O": {"coordination": 3.8, "bond_A": 1.921, "bader_charge_e": -1.33}}}, "r²SCAN": {"a_A": 3.188, "c_A": 5.138}, "PBEsol": {"a_A": 3.182, "c_A": 5.139}, "LDA": {"a_A": 3.141, "c_A": 5.081}, "gap_eV": {"r²SCAN+rVV10": 1.47, "r²SCAN": 1.51, "PBEsol": 0.97, "LDA": 1.07, "HSE06": 2.81}}, "layered hexagonal (held flat)": {"r²SCAN+rVV10": {"a_A": 3.339, "c_A": 4.515, "c_over_a": 1.352, "mean_u": 0.5, "least_and_most_buckling_of_a_column_A": [0.0, 0.0], "volume_per_cation_site_A3": 21.8, "by_element": {"Zn": {"coordination": 4.2, "bond_A": 2.005, "bader_charge_e": 1.31}, "Be": {"coordination": 3.0, "bond_A": 1.624, "bader_charge_e": 1.77}, "O": {"coordination": 3.6, "bond_A": 1.928, "bader_charge_e": -1.35}}}, "r²SCAN": {"a_A": 3.342, "c_A": 4.556}, "PBEsol": {"a_A": 3.338, "c_A": 4.556}, "LDA": {"a_A": 3.303, "c_A": 4.478}, "gap_eV": {"r²SCAN+rVV10": 1.64, "r²SCAN": 1.68, "PBEsol": 1.15, "LDA": 1.29, "HSE06": 2.91}, "last_filled_and_first_empty_levels'_shifts_from_the_wurtzite_phase_eV": {"HSE06": [-0.07, 0.03]}}, "rock salt": {"search": "PET-MAD relaxed 67 starts, of which 67 kept this phase, and r²SCAN+rVV10 refined 11.", "r²SCAN+rVV10": {"a_A": 4.245, "volume_per_cation_site_A3": 19.13, "by_element": {"Zn": {"coordination": 5.8, "bond_A": 2.117, "bader_charge_e": 1.34}, "Be": {"coordination": 3.0, "bond_A": 1.598, "bader_charge_e": 1.76}, "O": {"coordination": 4.6, "bond_A": 1.99, "bader_charge_e": -1.37}}}, "r²SCAN": {"a_A": 4.261}, "PBEsol": {"a_A": 4.257}, "LDA": {"a_A": 4.204}, "gap_eV": {"r²SCAN+rVV10": 1.72, "r²SCAN": 1.72, "PBEsol": 1.05, "LDA": 1.27, "HSE06": 2.92}, "last_filled_and_first_empty_levels'_shifts_from_the_wurtzite_phase_eV": {"HSE06": [0.1, 0.2]}}, "zinc blende": {"search": "PET-MAD relaxed 51 starts, of which 51 kept this phase, and r²SCAN+rVV10 refined 2.", "r²SCAN+rVV10": {"a_A": 4.472, "volume_per_cation_site_A3": 22.37, "by_element": {"Zn": {"coordination": 4.0, "bond_A": 1.963, "bader_charge_e": 1.28}, "Be": {"coordination": 4.0, "bond_A": 1.687, "bader_charge_e": 1.76}, "O": {"coordination": 3.8, "bond_A": 1.921, "bader_charge_e": -1.32}}}, "r²SCAN": {"a_A": 4.486}, "PBEsol": {"a_A": 4.481}, "LDA": {"a_A": 4.426}, "gap_eV": {"r²SCAN+rVV10": 1.37, "r²SCAN": 1.41, "PBEsol": 0.87, "LDA": 0.98, "HSE06": 2.7}, "last_filled_and_first_empty_levels'_shifts_from_the_wurtzite_phase_eV": {"HSE06": [0.0, -0.11]}}}, "r²SCAN+rVV10_structure_of_the_wurtzite_phase": {"cell_A": [[9.535, 0.0, 0.0], [0.0, 11.01, 0.0], [0.0, 0.0, 10.245]], "fractional_positions": {"Zn": "0.0008 0.9968 0.0007; 0.1688 0.2509 0.0019; 0.9983 0.1664 0.2479; 0.1730 0.4180 0.2589; 0.0064 0.9989 0.4996; 0.1749 0.2477 0.4975; 0.0000 0.1657 0.7515; 0.1762 0.4180 0.7408; 0.0014 0.4987 0.0005; 0.1703 0.7507 0.0016; 0.9958 0.6686 0.2485; 0.1717 0.9184 0.2593; 0.0090 0.5012 0.4999; 0.1768 0.7488 0.5000; 0.9993 0.6685 0.7527; 0.1741 0.9172 0.7429; 0.3343 0.0010 0.9988; 0.4975 0.2590 0.9928; 0.3394 0.1638 0.2556; 0.5004 0.4247 0.2545; 0.4919 0.2543 0.5043; 0.3380 0.1675 0.7431; 0.3358 0.4983 0.9911; 0.5006 0.7492 0.0090; 0.3387 0.6610 0.2572; 0.5000 0.9116 0.2569; 0.4966 0.7473 0.4920; 0.3394 0.6557 0.7437; 0.4960 0.9153 0.7445; 0.6638 0.0007 0.9995; 0.8326 0.2521 0.0004; 0.6640 0.1694 0.2494; 0.8279 0.4262 0.2510; 0.6580 0.0022 0.4997; 0.8338 0.2526 0.4995; 0.6618 0.1739 0.7492; 0.8261 0.4201 0.7489; 0.6573 0.5008 0.0011; 0.8276 0.7470 0.0078; 0.8285 0.9106 0.2513; 0.6555 0.5026 0.4991; 0.8282 0.7469 0.4945; 0.6616 0.6596 0.7490; 0.8297 0.9141 0.7494", "Be": "0.3356 0.9990 0.5026; 0.4988 0.4176 0.7416; 0.3394 0.4953 0.5054; 0.6644 0.6661 0.2527", "O": "0.9994 0.9946 0.1940; 0.1709 0.2496 0.1948; 0.0024 0.1685 0.4394; 0.1919 0.4238 0.4530; 0.9996 0.9971 0.6908; 0.1667 0.2484 0.6880; 0.0000 0.1660 0.9438; 0.1665 0.4161 0.9331; 0.0042 0.4989 0.1932; 0.1715 0.7499 0.1956; 0.0041 0.6707 0.4399; 0.1907 0.9241 0.4515; 0.0000 0.4998 0.6914; 0.1711 0.7459 0.6913; 0.9988 0.6688 0.9453; 0.1686 0.9168 0.9350; 0.3373 0.9979 0.1883; 0.4990 0.2582 0.1865; 0.3373 0.1441 0.4480; 0.4776 0.4241 0.4442; 0.3363 0.0031 0.6660; 0.4989 0.2726 0.6957; 0.3342 0.1669 0.9347; 0.4988 0.4204 0.9084; 0.3337 0.4997 0.1806; 0.5184 0.7394 0.2027; 0.3347 0.6402 0.4504; 0.4781 0.9230 0.4487; 0.3549 0.4883 0.6731; 0.5011 0.7487 0.6823; 0.3361 0.6675 0.9361; 0.4988 0.9136 0.9366; 0.6637 0.0003 0.1923; 0.8316 0.2563 0.1924; 0.6612 0.1722 0.4413; 0.8320 0.4233 0.4434; 0.6641 0.0046 0.6911; 0.8338 0.2515 0.6906; 0.6645 0.1686 0.9409; 0.8286 0.4205 0.9418; 0.6627 0.5221 0.1955; 0.8102 0.7377 0.2006; 0.6632 0.6660 0.4165; 0.8311 0.9191 0.4429; 0.6441 0.4892 0.6911; 0.8284 0.7453 0.6863; 0.6637 0.6666 0.9377; 0.8315 0.9138 0.9423"}}, "run_times": ["one phase's search with PET-MAD, and its r²SCAN+rVV10 relaxations in our DFT code, 6 runs (96 atoms): 80 to 726 s each on 8 vCPUs (AMD EPYC, Intel Xeon).", "one route's r²SCAN+rVV10 relaxations and elastic bands in our DFT code, with starts and steps from PET-MAD (96 atoms): 564 s on 8 vCPUs (AMD EPYC).", "r²SCAN+rVV10 single points in our DFT code, with a search for lower electronic states and Bader charges (96 atoms): 1,262 s on 8 vCPUs (Intel Xeon).", "the phases, bands and saddle relaxed again in r²SCAN, in our DFT code, with steps from PET-MAD (96 atoms): 635 s on 8 vCPUs (Intel Xeon).", "r²SCAN single points in our DFT code, with a search for lower electronic states (96 atoms): 102 s on 8 vCPUs (AMD EPYC).", "the phases, bands and saddle relaxed again in PBEsol, in our DFT code, with steps from PET-MAD (96 atoms): 589 s on 8 vCPUs (Intel Xeon).", "PBEsol single points in our DFT code, with a search for lower electronic states (96 atoms): 358 s on 8 vCPUs (Intel Xeon).", "the phases, bands and saddle relaxed again in LDA, in our DFT code, with steps from PET-MAD (96 atoms): 409 s on 8 vCPUs (AMD EPYC).", "LDA single points in our DFT code, with a search for lower electronic states (96 atoms): 83 s on 8 vCPUs (AMD EPYC).", "HSE06 single points in our DFT code, with a search for lower electronic states (96 atoms): 37 s on one H100."]}